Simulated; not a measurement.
{"formula": "Tl5Nb2S4Br9", "space_group": "Immm", "property": "spin–orbit splittings at the band edges", "method": {"name": "r²SCAN with spin–orbit coupling", "program": "dft", "known_error": "In our tests on 11 semiconductors with no atom heavier than tellurium, r²SCAN's split-off energies were typically 5% under the measured ones (in Carrier and Wei, arXiv:cond-mat/0403409), while its gaps are usually too narrow, and its spin splittings have had only one test against measurement (Sakano et al., arXiv:1205.3005)."}, "notes": ["The bands, and so the gap, were made self-consistent with spin–orbit coupling, with no atom moved.", "The crystal has an inversion, which with time reversal keeps every level twofold, so no band's spins are split.", "Coordinates of k are in the reciprocal axes of the conventional cell.", "The remaining notes are on the crystal's structure and ground state.", "The gap in r²SCAN+rVV10 is typically 20 to 30% too narrow, by our tests."], "values": {"r²SCAN_gap_without_the_coupling_eV": 1.88, "r²SCAN_gap_with_the_coupling_eV": 1.87, "valence_top_at": "near k = (0.56, 0.17, 0)", "conduction_bottom_at": "zone-boundary point k = (0.5, 0.5, 0.5)", "valence_spin_splitting_meV": 0, "valence_spin_splitting_coefficient_α_eV_Å": 0, "conduction_spin_splitting_meV": 0, "conduction_spin_splitting_coefficient_α_eV_Å": 0}, "structure": {"cell": {"a": 7.139, "b": 10.101, "c": 15.888}, "sites": [["Tl", "2a", 0, 0, 0], ["Tl", "8l", 0, 0.282, 0.3364], ["Nb", "4j", 0.5, 0, 0.4098], ["S", "8n", 0.2496, 0.4003, 0], ["Br", "2b", 0, 0.5, 0.5], ["Br", "8l", 0, 0.2342, 0.1353], ["Br", "8m", 0.2494, 0, 0.2839]], "relaxed_in": "r²SCAN+rVV10", "starting_structure": "a calculated one from the Materials Project"}, "ground_state": {"method": "r²SCAN+rVV10", "program": "dft", "energy_above_hull_meV_per_atom": 4, "magnetic_order": "none"}, "notes_on_the_results": {"notes": ["Without the coupling, neither edge is a threefold level that lies clear of the other bands, so no split-off energy is given."]}, "run_times": {"this_property": ["r²SCAN single point, 2 runs (20 atoms): 12 s (24 k-points) and 20 s (72 k-points) on 4 vCPUs (AMD EPYC).", "r²SCAN single point with band energies, 3 runs (20 atoms, 24 k-points): from 9 s (bands at 25 k-points) to 14 s (bands at 41 k-points) on 16 vCPUs (AMD EPYC), summing to 34 s.", "r²SCAN+SOC single point with band energies (20 atoms, 24 k-points, with a search for the band edges over many further k-points): 34 s on 16 vCPUs (AMD EPYC).", "Together these used 20 vCPU-minutes."]}}